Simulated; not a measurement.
{"formula": "Dy3TaO7", "space_group": "C222_1", "property": "band gap under pressure", "method": {"name": "r²SCAN, from cells of slightly less and more volume with the shape and atoms relaxed, at 0 K", "program": "our DFT code", "known_error": "In our tests of r²SCAN on nine mostly stiff crystals without moments, the gap's dE/d ln V was on average 1.0 eV from the measured one and its dE/dP 7 meV per GPa, though a soft crystal's error per GPa can be many times that; none of those tests used our PAW files with 4f in the core."}, "notes": ["With 4f held in the core, the band edges are those of the other electrons, and the real crystal may have a 4f level between them.", "The slopes leave out spin–orbit coupling, which can change them.", "The remaining notes are on the crystal's structure and ground state.", "Dy is calculated as trivalent, with its 4f electrons held in the core, so their moment and levels are left out. Its PAW file is pslibrary's, regenerated with an added f projector that was set by agreement with VASP.", "The gap in r²SCAN is usually too narrow, but the 4f levels that are left out, above all Pr's and Tb's, can really lie inside a wide gap, and make the real one narrower still.", "The ground state's values with spin–orbit coupling are our DFT code's without it, plus the changes that VASP finds in r²SCAN, since our DFT code can't add it with our PAW files that hold 4f electrons in the core."], "caution": "Some of these results are doubtful; see the notes after them.", "values": {"gap_slope_with_pressure_meV_per_GPa": -0.5, "gap_slope_with_log_volume_eV": 0.08, "least_direct_gap_slope_with_log_volume_eV": null, "hydrostatic_bulk_modulus_GPa": 149}, "structure": {"cell": {"a": 7.511, "b": 10.474, "c": 7.414}, "sites": [["Dy", "4a", 0.0349, 0, 0], ["Dy", "8c", 0.2322, 0.2681, 0.7589], ["Ta", "4a", 0.5019, 0, 0], ["O", "4b", 0, 0.1292, 0.25], ["O", "4b", 0, 0.5685, 0.25], ["O", "4b", 0, 0.861, 0.25], ["O", "8c", 0.1791, 0.3714, 0.0441], ["O", "8c", 0.2054, 0.3773, 0.4759]], "relaxed_in": "r²SCAN", "starting_structure": "a calculated one from the Materials Project"}, "ground_state": {"method": "r²SCAN", "program": "our DFT code", "energy_above_hull_meV_per_atom": 0, "band_gap_eV": 4.02, "band_gap_with_spin_orbit_eV": 3.93, "magnetic_order_without_4f_moments": "none"}, "notes_on_the_results": {"notes": ["With 2% less and more volume (steps of 0.02 in ln V), and the shape and atoms relaxed, the pressure changes by +3.06 and −2.89 GPa, which is a bulk modulus of 149 GPa. Each 1% of volume changes a by 0.57%, b by 0.27% and c by 0.16%.", "The r²SCAN gap changes by −4 meV when squeezed and by 0 meV when stretched, so dE/d ln V is 0.08 eV and dE/dP is −0.5 meV per GPa. The two sides differ, so that slope is rough.", "The least direct gap changes by −76 meV when squeezed and by −50 meV when stretched. Those make no single slope. The squeezed side alone gives a dE/d ln V of 3.78 eV and the stretched side −2.48, and neither counts as a result.", "A slope of under 1 eV in the volume is within the method's error, so even its sign is unsure."]}, "run_times": {"this_property": ["Our DFT code, r²SCAN relaxation in a fixed cell, 8 runs (22 atoms, 128 k-points): from 17 s (1 step) to 44 s (6 steps) on 16 vCPUs (AMD EPYC), summing to 4.5 min.", "Our DFT code, r²SCAN single point with band energies, 3 runs (22 atoms, 36 k-points, bands at 37 k-points): 13 to 14 s each on 16 vCPUs (AMD EPYC), summing to 41 s.", "Together these used 84 vCPU-minutes."]}}